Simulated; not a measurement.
{"formula": "Li2B2Se5", "space_group": "C2/c", "property": "Seebeck coefficient against doping and temperature", "of": {"carriers": "electrons"}, "method": {"name": "Boltzmann equation at a constant relaxation time, on r²SCAN's bands with spin–orbit coupling", "program": "The DFT code and BoltzTraP2 26.3.1", "known_error": "In our only tests with gaps over 1 eV in r²SCAN, on three oxides and TiCoSb, whose gaps reach 2.2 eV, it fell short of all 14 measured coefficients, typically by a third. Our checks add no k-points between the lines that a note describes, so a value can occasionally be off by several times what they show, above all where many bands cross near an edge, as in a supercell."}, "notes": ["Each mass is that of one parabolic band with as many electrons and the same conductivity or Seebeck coefficient.", "The values without an axis are for grains of all orientations side by side. In so low a symmetry the axes are the conductivity's principal ones, which are found anew at each doping and temperature.", "While one sign of carrier conducts, the coefficient depends on how the relaxation time changes with energy, and not on its length. The second set of values has scattering in proportion to the density of states, which in doped crystals missed measurements by more, nearly always falling short, and sometimes had the wrong sign.", "The highest power factor is sought among the dopings of 10¹⁷ to 10²¹ per cm³ that give the coefficient the carriers' own sign, and leave the Fermi level within 0.5 eV of the gap.", "Doping only moves the Fermi level in the static crystal's bands, which is crude at 10²¹ per cm³. Phonon drag and polarons are left out, and whether the crystal can be so doped or so heated isn't calculated.", "The remaining notes are on the crystal's structure and ground state.", "The gap in r²SCAN is typically 20 to 30% too narrow, by our tests."], "structure": {"cell": {"a": 10.71, "b": 5.333, "c": 12.472, "beta": 109.99}, "sites": [["Li", "8f", 0.1237, 0.0207, 0.4323], ["B", "8f", 0.141, 0.4475, 0.7077], ["Se", "4e", 0, 0.7543, 0.25], ["Se", "8f", 0.0655, 0.3384, 0.061], ["Se", "8f", 0.245, 0.3195, 0.3391]], "relaxed_in": "r²SCAN", "starting_structure": "a measured one from the Crystallography Open Database"}, "values": {"net_doping_per_cm3": [1e+18, 1e+19, 1e+20, 1e+21], "seebeck_coefficient_microvolt_per_K": {"300 K": [-487, -292, -118, -35], "600 K": [-579, -382, -194, -63], "900 K": [-639, -441, -249, -89]}, "seebeck_coefficient_with_scattering_by_density_of_states_microvolt_per_K": {"300 K": [-442, -247, -77, 33], "600 K": [-522, -324, -135, 19], "900 K": [-573, -375, -180, -7]}, "seebeck_coefficient_by_axis_microvolt_per_K": {"best conducting": {"300 K": [-487, -292, -118, -31], "600 K": [-579, -382, -194, -56], "900 K": [-637, -439, -246, -83]}, "second": {"300 K": [-482, -287, -112, -44], "600 K": [-575, -378, -191, -78], "900 K": [-641, -443, -252, -104]}, "third": {"300 K": [-505, -309, -130, -29], "600 K": [-592, -395, -204, -52], "900 K": [-644, -446, -251, -76]}}, "conductivity_over_relaxation_time_1e18_per_ohm_m_s": {"300 K": [0.034, 0.34, 3.2, 19], "600 K": [0.029, 0.29, 2.7, 16], "900 K": [0.023, 0.22, 2.1, 13]}, "conductivity_over_relaxation_time_by_axis_1e18_per_ohm_m_s": {"best conducting": {"300 K": [0.055, 0.55, 5.1, 30], "600 K": [0.047, 0.47, 4.4, 26], "900 K": [0.036, 0.36, 3.4, 21]}, "second": {"300 K": [0.037, 0.37, 3.3, 18], "600 K": [0.03, 0.3, 2.8, 16], "900 K": [0.023, 0.23, 2.2, 14]}, "third": {"300 K": [0.011, 0.11, 1.1, 7.4], "600 K": [0.01, 0.1, 1.0, 6.2], "900 K": [0.0083, 0.083, 0.79, 5.0]}}, "undoped_seebeck_coefficient_microvolt_per_K": {"900 K": -367}, "undoped_seebeck_coefficient_with_scattering_by_density_of_states_microvolt_per_K": {"900 K": -649}, "undoped_seebeck_coefficient_by_axis_microvolt_per_K": {"best conducting": {"900 K": -622}, "second": {"900 K": -205}, "third": {"900 K": null}}, "undoped_conductivity_over_relaxation_time_1e18_per_ohm_m_s": {"900 K": 3.6e-05}, "undoped_conductivity_over_relaxation_time_by_axis_1e18_per_ohm_m_s": {"best conducting": {"900 K": 5.1e-05}, "second": {"900 K": 4.1e-05}, "third": {"900 K": 1.7e-05}}, "undoped_carriers_of_each_sign_per_cm3": {"900 K": 1100000000000000.0}, "fermi_level_above_the_conduction_band_bottom_eV": {"300 K": [-0.08, -0.02, 0.07, 0.28], "600 K": [-0.22, -0.1, 0.03, 0.25], "900 K": [-0.4, -0.22, -0.03, 0.21]}, "conductivity_mass_in_electron_masses": {"300 K": [0.82, 0.83, 0.89, 1.5], "600 K": [0.97, 0.97, 1.0, 1.8], "900 K": [1.3, 1.3, 1.3, 2.1]}, "seebeck_mass_in_electron_masses": {"300 K": [0.95, 0.95, 0.95, 1.2], "600 K": [0.97, 0.97, 0.99, 1.1], "900 K": [1.0, 1.0, 1.0, 1.1]}, "highest_power_factor_over_relaxation_time_1e10_W_per_m_K2_s": {"300 K": 4.5, "600 K": 11, "900 K": 15}, "doping_at_that_power_factor_per_cm3": {"300 K": 7e+19, "600 K": 2e+20, "900 K": 3e+20}, "seebeck_coefficient_at_that_power_factor_microvolt_per_K": {"300 K": -145, "600 K": -153, "900 K": -170}, "gap_of_these_bands_eV": 1.93}, "ground_state": {"method": "r²SCAN", "program": "dft", "energy_above_hull_meV_per_atom": 0, "magnetic_order": "none"}, "notes_on_the_results": {"notes": ["The bands have a gap of 1.93 eV, against a gap of 1.96 eV without spin–orbit coupling.", "Within 0.3 eV of their bottom, the conduction bands have minima at the zone-boundary point k = (1, 0, 0) (one valley) and at a point near k = (0.01, 0.25, −0.01) (2 valleys, 0.27 eV higher). Here k is in the reciprocal axes of the conventional cell. Valleys with a barrier of under 15 meV between them count as one. Where two bands cross, the interpolation can make the crossing look like a valley.", "The sums count the calculated bands' states within 1.2 eV of the band edges, with BoltzTraP2's limit on the Fermi function's argument (fd._FD_XMAX) set to 60. For the second set, our script finds the mean squared velocity at each energy in bins of 0.005 meV, on up to eight randomly shifted k-meshes.", "BoltzTraP2 interpolated the bands from 2,030 k-points that symmetry leaves distinct, and misses further points near the edges by about 1 meV. The crystal's lattice planes lie up to 11.7 Å apart, so each k-point near a band edge was put on a line of 16 across the zone, at right angles to those planes. As a check, the sums were repeated with lines of half as many, and with a Fourier series that is smoother from one line to the next, each time with other random shifts. That changes the given tables of Seebeck coefficients and conductivities by 1% or less, with a coefficient's size taken as at least 86 μV/K and at most 500. Any that it changes by over 5%, or doesn't give, is null, as is an axis's coefficient wherever its conductivity is. So is any mass or power factor that rests on one, or itself changes by over 10%, or whose best doping isn't settled.", "The undoped values hang on the gap, and the coefficient above all on the assumption that electrons and holes have the same relaxation time. At 900 K they hold only for a perfect crystal, since a real one's defects can outnumber so few carriers. At 300 and 600 K so few carriers cross the gap that they aren't given."]}, "run_times": {"this_property": ["r²SCAN+SOC single point with band energies, 3 runs (18 atoms, 36 k-points): from 36 s (bands at 34 k-points) to 2.8 min (bands at 165 k-points) on 16 vCPUs (Intel Xeon), summing to 4.2 min.", "r²SCAN+SOC single point with band energies, 9 runs (18 atoms, 36 k-points, bands at 204 k-points): 73 s to 7.4 min each on 16 vCPUs (Intel Xeon), summing to 28 min.", "BoltzTraP2, band interpolation and Boltzmann transport, 3 runs (18 atoms, 9 bands): from 16 s (1,022 irreducible k-points) to 44 s (2,030 irreducible k-points) on 4 vCPUs (AMD EPYC), summing to 99 s.", "BoltzTraP2, band interpolation and search for valleys (18 atoms, 9 bands, 200 irreducible k-points): 3 s on 4 vCPUs (Intel Xeon).", "Together these used 8.6 vCPU-hours."]}}